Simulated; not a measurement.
{"formula": "Sr2Au6GaSi", "space_group": "R-3m", "property": "Bader charges", "method": {"name": "r²SCAN, with Bader's analysis of the density", "program": "our DFT code", "known_error": "In our tests on over 100 crystals, our DFT code's and VASP's mean charges of an element differed by 0.01 e in the median, and by about 0.3 e at most, in perchlorates, where our DFT code's match a calculation with all the electrons."}, "notes": ["A Bader charge is not an oxidation state: in a salt it's usually smaller, and in an alloy it also counts how the atoms share the space.", "Our own script averages the atoms' charges, and gives any maximum of the density on a bond between two like atoms of a non-metal or metalloid to those atoms.", "Electrons between the atoms, as in an electride, count as an atom's unless the density has a maximum there.", "The values leave out spin–orbit coupling."], "values": {"mean_charges_e": {"Sr": 1.5, "Au": -0.81, "Ga": 0.59, "Si": 1.26}, "mean_basin_volumes_Å3": {"Sr": 20.6, "Au": 27.1, "Ga": 13.9, "Si": 10.3}}, "structure": {"cell": {"a": 6.74, "c": 17.364}, "sites": [["Sr", "6c", 0, 0, 0.2833], ["Au", "18h", 0.144, 0.856, 0.1093], ["Ga", "3a", 0, 0, 0], ["Si", "3b", 0, 0, 0.5]], "relaxed_in": "r²SCAN", "starting_structure": "a calculated one from the Alexandria database"}, "ground_state": {"method": "r²SCAN", "program": "our DFT code", "energy_above_hull_meV_per_atom": 76, "magnetic_order": "none"}, "run_times": {"this_property": ["Our DFT code, r²SCAN single point with Bader charges (10 atoms, 432 k-points): 40 s on 4 vCPUs (AMD EPYC)."]}}